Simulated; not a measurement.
{"series": "Knocking H, kicked with any ligands of its own, off bare Ge(100), with buckled dimers (p(2×2)), along the normal, after a modification (1 in the cell, or 0.8 per nm²)", "what_changes": "the modifier, and with it the site", "about": "These values are gathered from the members' own records, and the series may have further members that aren't given here. A pair of members is compared in the methods that have both. The methods disagree on it if two put it in opposite orders, each by more than any stated margin, and it's otherwise too close to tell if one is within that margin. Signs are counted likewise. A percentage is null where the mean size is within the margin. Agreement between methods doesn't show that they're right.", "quantities": [{"quantity": "the least kick that takes it off, in eV", "methods_and_checks": ["Molecular dynamics in r²SCAN in VASP, on few k-points, with each threshold found to within 3%. Where surfaces are compared, each has one site, chosen for its few bonds to the host, and beside a foreign atom if any is. It needn't be the easiest site. A group's atoms all get the same velocity, and the threshold for a recoil of just one of them could be quite different. A sample was searched again in other functionals. Three thresholds in r²SCAN were checked against electron-beam damage. A threshold's largest part is the energy to free an atom, which was checked by 24 elements' cohesive energies, without zero-point or spin–orbit terms. In r²SCAN those are a mean of 0.36 eV (6%) off, and the differences between elements 0.51 eV (25%), of which 94% have the right sign. The three thresholds meet the marks that were set beforehand, but those differences miss theirs, of 20%, so a comparison between elemental solids is rough."], "members": [{"member": "added HCl: H from atom 73, with 1 bond to Ge", "r²SCAN": 3.19, "PBEsol": 3.16, "RPBE": 2.95}, {"member": "added HF: H from atom 72, with 1 bond to Ge", "r²SCAN": 3.18}]}, {"quantity": "the frozen removal energy, in eV", "methods_and_checks": ["In VASP, on few k-points. The energy to take the kicked atoms far away with every atom frozen, theirs and the slab's, as single points on the r²SCAN structure. The slab and the free atoms are each neutral, and each the lowest that a few starting spins led to. The other methods start from r²SCAN's electronic states, and only rVV10 has long-range dispersion. Nothing relaxes, so it's more than a desorption energy. It can't be measured."], "members": [{"member": "added HCl: H from atom 73, with 1 bond to Ge", "r²SCAN": 3.14, "r²SCAN+rVV10": 3.15, "PBEsol": 3.1, "RPBE": 2.91, "HSE06": 3.12}, {"member": "added HF: H from atom 72, with 1 bond to Ge", "r²SCAN": 3.13, "r²SCAN+rVV10": 3.14, "PBEsol": 3.09, "RPBE": 2.9, "HSE06": 3.11}], "agreement": {"margin": 0.1, "all methods": {"on_each_member's_sign": {"agree": 2, "disagree": 0}, "on_each_pair's_order": {"agree": 0, "disagree": 0, "too_close_to_tell": 1}}, "r²SCAN+rVV10 against r²SCAN": {"on_each_member's_sign": {"agree": 2, "disagree": 0}, "on_each_pair's_order": {"agree": 0, "disagree": 0, "too_close_to_tell": 1}, "mean_difference": 0.01, "mean_absolute_difference_as_percent_of_the_mean_size": 0.3, "mean_absolute_difference_in_changes_between_members_as_percent_of_their_mean_size": null}, "PBEsol against r²SCAN": {"on_each_member's_sign": {"agree": 2, "disagree": 0}, "on_each_pair's_order": {"agree": 0, "disagree": 0, "too_close_to_tell": 1}, "mean_difference": -0.04, "mean_absolute_difference_as_percent_of_the_mean_size": 1.3, "mean_absolute_difference_in_changes_between_members_as_percent_of_their_mean_size": null}, "RPBE against r²SCAN": {"on_each_member's_sign": {"agree": 2, "disagree": 0}, "on_each_pair's_order": {"agree": 0, "disagree": 0, "too_close_to_tell": 1}, "mean_difference": -0.23, "mean_absolute_difference_as_percent_of_the_mean_size": 7.3, "mean_absolute_difference_in_changes_between_members_as_percent_of_their_mean_size": null}, "HSE06 against r²SCAN": {"on_each_member's_sign": {"agree": 2, "disagree": 0}, "on_each_pair's_order": {"agree": 0, "disagree": 0, "too_close_to_tell": 1}, "mean_difference": -0.02, "mean_absolute_difference_as_percent_of_the_mean_size": 0.6, "mean_absolute_difference_in_changes_between_members_as_percent_of_their_mean_size": null}}}]}